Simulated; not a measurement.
{"formula": "Bi2MgZrO6", "space_group": "R3", "property": "phonon spectrum", "method": {"name": "harmonic phonons by finite displacements in r²SCAN", "program": "The DFT code for the forces and phonopy 4.13 for the interpolation, with our own scripts for the force constants and sums", "known_error": "In our tests of r²SCAN on insulators without moments, the highest optical frequency at Γ, without any longitudinal shift, was typically 1.3% from the measured one (91 crystals) and the entropy at 298 K 1.2% (62), with nine in ten within about 6 and 4%, but one soft polar mode was 30% too low."}, "notes": ["The force constants are from frozen waves at 4 distinct wavevectors, on a superlattice that is at least 11 Å across.", "The LO–TO splitting is from Born charges and ε∞ found by perturbation theory with r²SCAN.", "The optical frequencies at Γ are without the shift of the longitudinal modes.", "The sums over the modes are given whether or not the crystal survives to each temperature, and leave out anharmonicity and thermal expansion.", "An instability between the calculated wavevectors could be missed, as could a weak one to a uniform strain.", "The Debye temperature is that of a Debye spectrum with the same mean frequency, and can lie far from the usual one, which rests on the sound waves.", "The dispersion's lines are in the reciprocal axes of the conventional cell, and run from Γ up to the wave that doubles the primitive cell. A point with * is interpolated, which is least sure for the lowest branches, and can make a real mode imaginary. At ζ = 0 the longitudinal modes have their shift for that direction.", "Wavevectors q are in the reciprocal axes of the conventional cell.", "The vibrations are calculated without spin–orbit coupling, which can shift them with such heavy atoms.", "The remaining notes are on the crystal's structure and ground state.", "With spin–orbit coupling a gap in r²SCAN is usually too narrow, so it needn't be nearer the real one than the gap without."], "values": {"has_imaginary_modes": false, "highest_frequency_cm-1": 686, "optical_frequencies_at_gamma_cm-1": [74, 74, 111, 139, 139, 154, 232, 232, 232, 264, 279, 279, 318, 318, 319, 324, 338, 338, 373, 373, 465, 465, 470, 522, 522, 525, 685], "highest_longitudinal_frequency_at_gamma_cm-1": 686, "frequencies_at_zone_boundary_cm-1": {"q = (1/2, 0, 1/2)": [48, 49, 69, 76, 83, 92, 153, 164, 191, 201, 219, 260, 265, 278, 289, 292, 312, 325, 330, 342, 375, 392, 430, 454, 463, 502, 514, 542, 635, 670], "q = (0, 1/2, 1)": [49, 57, 69, 74, 89, 111, 138, 149, 170, 192, 216, 239, 259, 267, 279, 292, 309, 317, 341, 363, 380, 387, 457, 466, 474, 504, 516, 539, 621, 663], "q = (0, 0, 3/2)": [52, 52, 65, 65, 89, 99, 180, 180, 206, 212, 212, 244, 248, 270, 270, 290, 304, 304, 361, 361, 382, 382, 454, 454, 471, 524, 524, 526, 595, 680]}, "dispersion_cm-1": {"(ζ, 0, 0)": {"ζ = 0": [0, 0, 0, 74, 84, 111, 139, 154, 175, 232, 232, 250, 264, 279, 302, 318, 319, 324, 332, 338, 368, 373, 444, 465, 470, 470, 522, 525, 634, 685], "ζ = 3/4*": [39, 64, 68, 77, 88, 95, 157, 176, 199, 210, 223, 230, 249, 275, 288, 294, 307, 316, 338, 357, 370, 388, 449, 458, 478, 492, 532, 540, 606, 676], "ζ = 3/2": [49, 57, 69, 74, 89, 111, 138, 149, 170, 192, 216, 239, 259, 267, 279, 292, 309, 317, 341, 363, 380, 387, 457, 466, 474, 504, 516, 539, 621, 663]}, "(ζ, ζ, 0)": {"ζ = 0": [0, 0, 0, 74, 84, 111, 139, 154, 175, 232, 232, 250, 264, 279, 302, 318, 319, 324, 332, 338, 368, 373, 444, 465, 470, 470, 522, 525, 634, 685], "ζ = 1/3*": [58, 62, 69, 75, 84, 93, 156, 174, 189, 199, 211, 237, 257, 273, 284, 298, 315, 330, 333, 355, 370, 388, 434, 446, 469, 508, 510, 553, 631, 663], "ζ = 1/2": [49, 57, 69, 74, 89, 111, 138, 149, 170, 192, 216, 239, 259, 267, 279, 292, 309, 317, 341, 363, 380, 387, 457, 466, 474, 504, 516, 539, 621, 663]}, "(0, 0, ζ)": {"ζ = 0": [0, 0, 0, 74, 74, 111, 139, 139, 192, 232, 232, 239, 264, 279, 279, 318, 318, 324, 338, 338, 373, 373, 458, 465, 465, 511, 522, 522, 582, 686], "ζ = 3/4*": [29, 35, 70, 73, 77, 104, 148, 158, 196, 209, 239, 242, 255, 271, 283, 305, 310, 313, 341, 355, 366, 391, 458, 462, 466, 519, 519, 527, 587, 684], "ζ = 3/2": [52, 52, 65, 65, 89, 99, 180, 180, 206, 212, 212, 244, 248, 270, 270, 290, 304, 304, 361, 361, 382, 382, 454, 454, 471, 524, 524, 526, 595, 680]}}, "density_of_states": {"bin_width_cm-1": 40, "percent_of_modes": [1, 13, 6, 4, 7, 7, 8, 11, 8, 7, 1, 9, 5, 5, 0, 3, 3, 0]}, "mean_frequency_cm-1": 300, "mean_frequency_by_element_cm-1": {"Bi": 98, "Mg": 307, "Zr": 226, "O": 379}, "debye_temperature_of_the_mean_frequency_K": 576, "widest_gap_cm-1": 38, "branch_groups": [{"branches": 6, "range_cm-1": [0, 111], "kinetic_energy_percent": {"Bi": 85}}, {"branches": 16, "range_cm-1": [135, 392], "kinetic_energy_percent": {"O": 63, "Mg": 17, "Zr": 14}}, {"branches": 6, "range_cm-1": [430, 553], "kinetic_energy_percent": {"O": 93}}, {"branches": 1, "range_cm-1": [582, 637], "kinetic_energy_percent": {"O": 89}}, {"branches": 1, "range_cm-1": [662, 686], "kinetic_energy_percent": {"O": 98}}], "zero_point_energy_meV_per_atom": 55.9, "vibrational_free_energy_meV_per_atom": {"50 K": 55, "100 K": 53, "200 K": 41, "298 K": 20, "600 K": -81, "1000 K": -271}, "vibrational_entropy_J_per_K_mol_atoms": {"50 K": 2.6, "100 K": 7.2, "200 K": 16.3, "298 K": 23.7, "600 K": 39.3, "1000 K": 51.6}, "isochoric_heat_capacity_J_per_K_mol_atoms": {"50 K": 4.3, "100 K": 9.4, "200 K": 16.9, "298 K": 20.4, "600 K": 23.6, "1000 K": 24.4}, "isochoric_specific_heat_at_298_K_J_per_g_K": 0.324, "mean_on_site_force_constant_N_per_m": {"Bi": 184, "Mg": 144, "Zr": 362, "O": 156}, "rms_displacement_along_one_axis_at_298_K_Å": {"Bi": 0.091, "Mg": 0.084, "Zr": 0.079, "O": 0.097}, "rms_displacement_along_one_axis_at_0_K_Å": {"Bi": 0.033, "Mg": 0.051, "Zr": 0.034, "O": 0.059}, "rms_displacement_by_axis_at_298_K_Å": {"Bi": {"c": 0.083, "perpendicular to c": 0.095}, "Mg": {"c": 0.087, "perpendicular to c": 0.083}, "Zr": {"c": 0.079, "perpendicular to c": 0.079}, "O": {"c": 0.096, "perpendicular to c": 0.097}}}, "structure": {"cell": {"a": 5.743, "c": 14.382}, "sites": [["Bi", "3a", 0, 0, 0], ["Bi", "3a", 0, 0, 0.4965], ["Mg", "3a", 0, 0, 0.7131], ["Zr", "3a", 0, 0, 0.2148], ["O", "9b", 0.097, 0.3609, 0.7764], ["O", "9b", 0.1042, 0.7475, 0.277]], "relaxed_in": "r²SCAN", "starting_structure": "a calculated one from the Alexandria database"}, "ground_state": {"method": "r²SCAN", "program": "dft", "energy_above_hull_meV_per_atom": 48, "magnetic_order": "none"}, "notes_on_the_results": {"notes": ["The zone's boundary is listed only where a wave doubles the cell. The softest mode there has 71% of its kinetic energy on Bi, 16% on O and 12% on Zr, and moves the atoms mostly perpendicular to c. O moves furthest.", "The remaining notes are on the crystal's structure and ground state.", "Without spin–orbit coupling, a wide gap in r²SCAN of an oxide of Bi is typically within about 10% of the measured edge of absorption."]}, "run_times": {"this_property": ["r²SCAN single point, 93 runs: from 9 s (10 atoms, 4×4×4 k-mesh) to 27 s (20 atoms, 32 k-points) on 4 vCPUs (AMD EPYC), summing to 30 min.", "r²SCAN DFPT permittivity and Born charges with their ground state (10 atoms, 4×4×4 k-mesh, further k-points of its own for the field's response): 11 s on 16 vCPUs (AMD EPYC).", "phonopy, phonon spectrum and thermal properties from given force constants (10 atoms): 5 s on 4 vCPUs (AMD EPYC).", "phonopy, phonon density of states from given force constants (10 atoms): 3 s on 4 vCPUs (AMD EPYC).", "phonopy, phonon dispersion from given force constants (10 atoms): 2 s on 4 vCPUs (AMD EPYC).", "Together these used 2.0 vCPU-hours."]}}